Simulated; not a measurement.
{"formula": "W2GaSi3", "space_group": "P4mm", "property": "electric field gradients and quadrupole couplings", "method": {"name": "r²SCAN", "program": "dft", "known_error": "In our tests on 74 crystals, 83 quadrupole couplings of various elements lay typically 10% from the measured ones, and within 25% four times in five, though small ones can be far off."}, "notes": ["The gradients are for atoms at rest. Vzz is the tensor's principal value of largest size. A coupling is the size of eQVzz/h, for the isotope's tabulated quadrupole moment Q (Stone, IAEA, INDC(NDS)-0833, 2021). A site's number counts its element's sites in the structure's order.", "Spin–orbit coupling is left out, which can move the gradients at and beside W. In our tests it moved some heavy elements' by next to nothing, and Bi's in Bi₂Se₃ by over half.", "We haven't compared a gradient at W1 and W2 with measurement, so the known error doesn't cover it."], "values": {"sites": {"W1": {"Vzz_1e21_V_per_m2": -18.4, "asymmetry": 0.0}, "W2": {"Vzz_1e21_V_per_m2": -5.23, "asymmetry": 0.0}, "Ga": {"Vzz_1e21_V_per_m2": -3.95, "asymmetry": 0.0, "Vzz_axis": "along c (along its bonds to Si and W)", "isotope": "69Ga", "quadrupole_coupling_size_MHz": 16.3, "highest_NQR_line_MHz": 8.16}, "Si1": {"Vzz_1e21_V_per_m2": -0.54, "asymmetry": 0.0}, "Si2": {"Vzz_1e21_V_per_m2": -1.61, "asymmetry": 0.0}, "Si3": {"Vzz_1e21_V_per_m2": -0.2, "asymmetry": 0.0}}}, "structure": {"cell": {"a": 3.217, "c": 8.035}, "sites": [["W", "1a", 0, 0, 0], ["W", "1b", 0.5, 0.5, 0.4825], ["Ga", "1a", 0, 0, 0.6633], ["Si", "1a", 0, 0, 0.3289], ["Si", "1b", 0.5, 0.5, 0.161], ["Si", "1b", 0.5, 0.5, 0.833]], "relaxed_in": "r²SCAN", "starting_structure": "a guess, made by putting other elements into another crystal's structure, and relaxing or resizing it with learned potentials"}, "ground_state": {"method": "r²SCAN", "program": "dft", "energy_above_hull_meV_per_atom": 64, "magnetic_order": "none"}, "notes_on_the_results": {"notes": ["By Löwdin's projections, Ga's p orbital along the axis of Vzz holds 0.83 electrons, and the two across it 0.74 each on average. These counts move charge from anions to cations, so they compare only between sites with like neighbours, and to about 0.03 electron. In our tests an imbalance of under 0.2 electron followed the gradient poorly.", "At W1, W2, Si1, Si2 and Si3, a coarser mesh of k-points may change the gradient by up to a quarter, or by 0.04 × 10²¹ V/m² where it is small."]}, "run_times": {"this_property": ["r²SCAN single point with electric field gradients (6 atoms, 4,536 k-points): 11 s on 16 vCPUs (AMD EPYC).", "r²SCAN single point with electric field gradients (6 atoms, 2,250 k-points): 23 s on 4 vCPUs (AMD EPYC).", "r²SCAN single point (6 atoms, 1,014 k-points): 12 s on 4 vCPUs (AMD EPYC).", "Together these used 5.3 vCPU-minutes."]}}